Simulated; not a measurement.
{"formula": "TlCoHfS3", "space_group": "P2_1/m", "property": "effective masses", "method": {"name": "r²SCAN without spin–orbit coupling or phonons, as the bare bands' conductivity masses, averaged over each edge's carriers at 300 K", "program": "The DFT code and BoltzTraP2 26.3.1", "known_error": "We have no test on magnets or on bands as narrow as its holes', whose masses depend strongly on the functional, and whose real carriers often hop as small polarons."}, "notes": ["A carrier's mass is the harmonic mean over directions.", "The distance to the next band is the least at one k-point, among the states within 0.1 eV of the edge.", "The moments are held in their order, which a real crystal may have lost at 300 K. Another order, even of nearly the same energy, can halve or double a heavy mass.", "Values are capped at 50 mₑ. A heavier mass is only rough, and the interpolation's noise can make it far too light.", "The remaining notes are on the crystal's structure and ground state.", "r²SCAN's large moments can open a gap in a chalcogenide or pnictide of Fe, Co or Ni that is really a metal, as FeSe is, though a real gap may also be over twice as wide.", "r²SCAN can choose the wrong magnetic order, or give one to a crystal that really has none.", "r²SCAN puts the magnetic metals Cr, Fe and Co too low in energy beside many of their compounds, so this crystal's energy above the hull may be too high."], "caution": "Some of these results are doubtful; see the notes after them.", "values": {"electron_mass_mₑ": 1.2, "electron_masses_by_direction_mₑ": {"along b": 0.49, "at 12° from the normal to the bc plane": 3.2, "at 12° from c": 4.4}, "electron_density_of_states_mass_mₑ": 1.9, "effective_density_of_conduction_states_at_300_K_per_cm3": 6.4e+19, "distance_to_the_next_conduction_band_of_its_spin_eV": 0.0, "hole_mass_mₑ": 4.1, "hole_masses_by_direction_mₑ": {"along b": 1.7, "at 2° from [101]": 7.8, "at 8° from [10−1]": "over 50"}, "hole_density_of_states_mass_mₑ": 7.2, "effective_density_of_valence_states_at_300_K_per_cm3": 4.8e+20, "distance_to_the_next_valence_band_of_its_spin_eV": 0.0}, "structure": {"cell": {"a": 8.492, "b": 3.664, "c": 9.295, "beta": 112.36}, "sites": [["Tl", "2e", 0.2329, 0.25, 0.2512], ["Co", "2e", 0.0768, 0.25, 0.6078], ["Hf", "2e", 0.6905, 0.25, 0.1632], ["S", "2e", 0.1146, 0.25, 0.8646], ["S", "2e", 0.5325, 0.25, 0.8581], ["S", "2e", 0.7861, 0.25, 0.4511]], "relaxed_in": "r²SCAN", "starting_structure": "a calculated one from the Alexandria database"}, "ground_state": {"method": "r²SCAN", "program": "dft", "energy_above_hull_meV_per_atom": 4, "magnetic_order": "antiferromagnetic"}, "notes_on_the_results": {"notes": ["Holes: 1.68 mₑ along b, 7.81 at 2° from [101] and 80 at 8° from [10−1], with a harmonic mean of 4.07. Their density-of-states mass, with all bands and valleys, is 7.19 mₑ. At the edge's own wavevector, the next band of its spin lies 0.04 eV lower. Among the states within 0.1 eV of the edge, that vertical distance falls to zero.", "The gap of these bands, 0.78 eV, is well under HSE06's, 1.33, but HSE06 can overstate the gaps of such compounds, so either may be the nearer.", "The magnetic cell is twice as large as the crystal's primitive cell. That folds the bands, so the next band can be the same one, brought from another wavevector.", "The remaining notes are on the crystal's structure and ground state.", "Against the structure on which the magnetic orders were first compared, the lowest one's relaxation strains the crystal by up to 1.4% and shifts atoms by up to 0.10 Å."]}, "run_times": {"this_property": ["r²SCAN single point with band energies, 6 runs (24 atoms, 72 k-points, spin-polarised): from 50 s (bands at 35 k-points) to 8.6 min (bands at 320 k-points) on 16 vCPUs, summing to 26 min.", "BoltzTraP2, band interpolation and Boltzmann transport (24 atoms, 20 bands, 754 irreducible k-points): 22 s on 4 vCPUs (Intel Xeon).", "Together these used 7.0 vCPU-hours."]}}